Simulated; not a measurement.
{"formula": "Zn2SeS", "space_group": "R3m", "property": "point defect", "of": {"defect": "interstitial H"}, "method": {"name": "r²SCAN supercell at one k-point, searched from several starting structures in PBEsol, corrected for its size, and set against HSE06's band edges", "program": "VASP 6.6.1, with our DFT code for the band edges and the permittivity, and pydefect 0.10.1 for the correction", "known_error": "Hydrogen's levels were 0.07 eV from measured ones on average in eight semiconductors; formation energies were 0.5 eV off for Schottky and Frenkel pairs, nearly all in halides, and a like calculation of neutral oxygen vacancies was 0.8 eV off."}, "notes": ["Charges from +1 to −1 were calculated, in a supercell of 48 atoms whose images lie 10.3 Å apart. There, at one mean-value k-point, away from Γ, VASP relaxed eleven defect structures with PBEsol, and then, with r²SCAN, the best at each charge that the defect held. A relaxation stops, often at its first step in the second functional, once it is predicted to gain under 4 meV more in the first or 8 meV in the second, and that gain is counted. One that runs out of steps may have up to 50 meV left. The size correction (after Kumagai and Oba) uses a static permittivity of 9.0 to 9.1 by axis.", "H₂ is taken as no richer than at 1000 K and 1 bar, and all else is at 0 K. Steam and hydrogen's other gaseous compounds are counted only as solids at 0 K, so in a crystal that hydrogen reduces easily the true formation energy is higher.", "Only its likeliest places were calculated, so a lower one may have been missed. Only the nearest neighbours are listed, so longer bonds may be left out. HSE06 often makes so wide a gap too narrow, by a few tenths of an eV or, in the widest, by over 2 eV, so levels may lie further from one edge or both than is given, and one just inside the true gap may be missed. The edges' error also passes into the formation energies of charged states, and of those with a shallow or localised carrier.", "The remaining notes are on the crystal's structure and ground state.", "The gap in r²SCAN is typically 20 to 30% too narrow, by our tests."], "caution": "Some of these results are doubtful; see the notes after them.", "values": {"host_band_gap_eV": 2.61, "stable_charges": [1, -1], "transition_levels": [{"charges": "+1/-1", "above_valence_band_eV": 1.66, "below_conduction_band_eV": 0.95}], "formation_energy_with_fermi_level_at_valence_band_top_eV": {"+1": 0.74, "-1": 4.06}, "formation_energy_with_fermi_level_in_mid_gap_eV": 2.04, "growth_for_these_energies": {"favours_the_defect": "most", "chemical_potentials_from_elements_at_0_K_eV": {"H": -0.71}, "in_equilibrium_with": ["H₂ gas at 1000 K and 1 bar"]}}, "structure": {"cell": {"a": 3.908, "c": 19.163}, "sites": [["Zn", "3a", 0, 0, 0], ["Zn", "3a", 0, 0, 0.4926], ["Se", "3a", 0, 0, 0.6207], ["S", "3a", 0, 0, 0.1216]], "relaxed_in": "r²SCAN", "starting_structure": "a calculated one from the Materials Project"}, "ground_state": {"method": "r²SCAN", "program": "our DFT code", "energy_above_hull_meV_per_atom": 13, "magnetic_order": "none"}, "notes_on_the_results": {"notes": ["Aligned by the mean electrostatic potential, HSE06's valence-band top lies 0.36 eV below r²SCAN's, and its conduction-band bottom 0.22 eV above r²SCAN's, whose gap is 2.03 eV with the supercell's settings. Unless it is said below, a deep level stays put while those edges move, so its depth changes by that edge's shift.", "The level (+1/−1) takes more than one electron at once (negative U), and there the charge 0 lies 0.46 eV higher with its electron self-trapped (and its self-interaction taken out).", "At a charge of +1, it has 1 S at 1.35 Å, and one Zn atom has moved 0.8 Å away from it. At a charge of −1, it has 2 Zn at 1.70 to 1.80 Å.", "The following capture's numbers are only for information, and aren't settled, since one of its two states is never stable. At a charge of 0 the defect can capture a hole from the valence-band top, which frees 2.12 eV. The atoms then move, by 4.1 amu^½ Å in mass-weighted distance, and give 1.20 eV to phonons, so the emission peaks at 0.92 eV. Of that relaxation, 0.13 eV is the correction for the cell's size, mostly for the ions' polarisation beyond it. The motion and its forces are only those within the cell. By the forces that set off that motion, the phonons' mean energy is 147 meV, and so the Huang–Rhys factor is 8.2. That makes the band 0.99 eV wide at half its height in the cold, and 0.99 eV at 300 K. The two states' parabolas cross 0.18 eV up, which is the classical barrier to capture without light. Any error in HSE06's gap passes into these energies. This capture is at the level (+1/0), 2.12 eV above the valence-band top and 0.49 eV below the conduction-band bottom. That isn't among the levels above, since the state at a charge of 0 misses being stable by 0.46 eV where it comes nearest. In that state the electron traps itself. 34% of its orbital is on one S, with 23% on one Zn and 14% on one H nearby. The S's bond to H, of 1.35 Å, lengthens by 0.31 Å, and its 3 bonds to Zn, of 2.44 Å, shorten by 0.10 Å. The S moves 0.22 Å relative to those neighbours.", "With the Fermi level at the valence-band top, the formation energy is 2.86 eV at a charge of 0. By these runs that charge is never stable.", "Another form of this crystal is 3 meV per atom lower, so this one may be unstable to a distortion that this supercell can't hold."]}, "run_times": {"this_property": ["Our DFT code, r²SCAN single point (4 atoms, 108 k-points): 5 s on 4 vCPUs (AMD EPYC).", "Our DFT code, HSE06 single point (4 atoms, 108 k-points): 12 s on 16 vCPUs (AMD EPYC).", "Our DFT code, r²SCAN single point with band energies (4 atoms, 256 k-points, bands at 4 k-points): 6 s on 4 vCPUs (AMD EPYC).", "Our DFT code, r²SCAN DFPT Γ-point phonons, permittivity and Born charges with their ground state (4 atoms, 196 k-points, further k-points of its own for the field's response): 41 s on 4 vCPUs (AMD EPYC).", "pydefect, finite-size charge corrections, 15 runs: 2 to 3 s each on 4 vCPUs (AMD EPYC), summing to 35 s.", "Its runs, timed or not, include those on the perfect crystal, and any on an element, but not those behind its hull of competing phases."]}}